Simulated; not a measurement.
{"material": "amorphous Dy₀.₆Si₀.₄O₁.₇ on SiGe₃", "family": "amorphous insulators on silicon, germanium and other cubic channels", "design": {"channel": "SiGe3", "host": "Dy", "guest": "Si", "share": 0.4, "nitrogen": 0}, "what": "one cell of amorphous Dy₀.₆Si₀.₄O₁.₇", "formula": "Dy24O68Si16", "method": "Quenched from the melt with the learned potential PET-MAD, which also gave the vibrations, and relaxed with its cell in r²SCAN (our DFT code). The gap with vibrations is from one snapshot, so its difference from the gap at rest is noisy. A gap is at Γ. It passes over one filled level for every 20 anions, and up to as many empty ones that are spread over fewer than ten atoms. The optical permittivity is from r²SCAN in VASP.", "check_against_measurements": {"summary": "This method failed its check, against internal photoemission from one group on 12 channels and photoemission from seven groups on silicon. Between channels, a change in the insulator's conduction edge over the channel's valence edge was 0.68 eV off (root mean square), where 0.5 was allowed and predicting no change gives 0.70. A change of insulator was 0.69 eV off for electrons, against 0.64, and 0.87 for holes, against 0.92. Without silica, both were about twice as far off as predicting no change. Against internal photoemission, the conduction edges of insulators other than silica lay 0.5 eV too low on silicon, on average, and 0.5 eV too high on germanium. Barriers for holes were 0.7 eV too high on average, and Al₂O₃'s and HfO₂'s on silicon 0.9 to 2.3 eV too high. Nine of the alloy channels weren't compared, SiGe among them. The channel's gap, which the barrier for electrons subtracts, is unchecked, as are the density, the permittivity and the bonds.", "properties": {}}, "known_limit": "Where our DFT code holds a lanthanide's 4f shell in the core, it uses pslibrary's PAW files with an added f projector. That projector was set by agreement with VASP, so a repeat in VASP isn't wholly independent.", "caveats": ["The learned potential treated Dy as Y. DFT has Dy with its 4f shell in the core, so the edges leave out any 4f levels.", "By our own rule, a cell is partly crystallised if its cations' strongest Bragg peak is over half a perfect crystal's. Glassy ones have 0.15 to 0.4 of it, and some lie between.", "The hybrid's gaps of these glasses can miss those of real films by about 2 eV either way. Silica's is 9.9 eV against a measured 8.9 (Afanas'ev and Stesmans, 2000)."], "quench_ps": 13.8, "partly_crystallised": false, "density_g_cm3": 6.146, "optical_permittivity_zz": 3.151, "gap_ev": {"r2scan": 4.788, "hse06": 5.872, "dielectric_dependent_pbe0": 7.257, "dielectric_dependent_pbe0_with_vibrations": 7.142}, "cations": {"Dy": {"anions_around": 7.0, "median_bond_angstrom": 2.324}, "Si": {"anions_around": 4.0, "median_bond_angstrom": 1.63}}, "largest_force_left_ev_angstrom": 0.053, "structure_from_learned_potential": {"lattice_angstrom": [[11.399, 0.0, 0.0], [0.0, 11.399, 0.0], [0.0, 0.0, 11.399]], "sites_fractional": [["O", 0.1929, 0.4765, 0.049], ["Dy", 0.698, 0.0661, 0.3986], ["O", 0.2964, 0.0809, 0.2397], ["O", 0.9676, 0.9967, 0.8462], ["Dy", 0.5636, 0.768, 0.9438], ["Dy", 0.2693, 0.9905, 0.0477], ["O", 0.247, 0.3203, 0.6494], ["O", 0.6877, 0.7304, 0.1208], ["Dy", 0.8032, 0.2792, 0.0084], ["O", 0.7619, 0.8069, 0.3162], ["O", 0.3403, 0.633, 0.2684], ["Si", 0.5713, 0.0569, 0.0841], ["Dy", 0.5571, 0.7959, 0.6092], ["O", 0.8923, 0.2946, 0.1841], ["O", 0.9593, 0.2213, 0.8879], ["O", 0.5656, 0.9489, 0.4898], ["Dy", 0.2471, 0.6652, 0.0221], ["Dy", 0.4703, 0.2547, 0.9412], ["O", 0.0494, 0.923, 0.223], ["O", 0.5311, 0.386, 0.3554], ["O", 0.7127, 0.4413, 0.1013], ["O", 0.2912, 0.5513, 0.8684], ["O", 0.4406, 0.4371, 0.7296], ["O", 0.229, 0.9805, 0.8416], ["O", 0.7407, 0.6663, 0.6655], ["Dy", 0.0601, 0.2605, 0.7123], ["Si", 0.2304, 0.1869, 0.3007], ["O", 0.5075, 0.1485, 0.396], ["O", 0.9392, 0.4598, 0.9966], ["O", 0.251, 0.777, 0.7476], ["O", 0.4385, 0.0851, 0.038], ["O", 0.1245, 0.7021, 0.1918], ["O", 0.0542, 0.6452, 0.9077], ["Dy", 0.9919, 0.1227, 0.2075], ["Si", 0.9831, 0.0934, 0.9477], ["Si", 0.758, 0.2624, 0.5794], ["O", 0.9226, 0.8103, 0.7066], ["O", 0.8381, 0.9823, 0.5067], ["O", 0.8938, 0.524, 0.7904], ["O", 0.1419, 0.2618, 0.2201], ["Si", 0.3852, 0.317, 0.6806], ["O", 0.4487, 0.2943, 0.5514], ["Dy", 0.0758, 0.8363, 0.8244], ["Si", 0.0559, 0.8121, 0.134], ["O", 0.5058, 0.6942, 0.7743], ["O", 0.3747, 0.7862, 0.4584], ["O", 0.5306, 0.7651, 0.2831], ["O", 0.0827, 0.4968, 0.3371], ["Si", 0.9598, 0.5732, 0.3424], ["Dy", 0.6182, 0.5208, 0.7403], ["O", 0.095, 0.0876, 0.6209], ["Si", 0.4583, 0.2785, 0.4092], ["Dy", 0.4814, 0.084, 0.6077], ["Dy", 0.8808, 0.5264, 0.6025], ["O", 0.3776, 0.8462, 0.9328], ["O", 0.6275, 0.9482, 0.0086], ["Dy", 0.2089, 0.7208, 0.3925], ["Si", 0.4145, 0.7345, 0.201], ["O", 0.3104, 0.045, 0.5088], ["Dy", 0.4713, 0.5735, 0.4019], ["O", 0.6545, 0.5871, 0.3145], ["O", 0.1228, 0.9082, 0.4642], ["Si", 0.7905, 0.7748, 0.7482], ["Si", 0.3297, 0.8876, 0.803], ["O", 0.6724, 0.1496, 0.6125], ["O", 0.8744, 0.0821, 0.0438], ["O", 0.7049, 0.8865, 0.7146], ["Si", 0.0017, 0.5155, 0.8786], ["Dy", 0.7386, 0.4063, 0.297], ["O", 0.5938, 0.0129, 0.2199], ["O", 0.2765, 0.5618, 0.506], ["Dy", 0.8253, 0.6248, 0.03], ["O", 0.7574, 0.2585, 0.4341], ["O", 0.3395, 0.8548, 0.1963], ["O", 0.8451, 0.0267, 0.278], ["Dy", 0.1787, 0.4047, 0.4802], ["Dy", 0.846, 0.0251, 0.6809], ["Si", 0.2312, 0.4315, 0.9182], ["Dy", 0.4202, 0.9557, 0.3553], ["Dy", 0.0465, 0.4207, 0.1588], ["Dy", 0.78, 0.9187, 0.1295], ["O", 0.4359, 0.2058, 0.7532], ["O", 0.862, 0.4982, 0.4147], ["O", 0.7752, 0.7538, 0.8876], ["O", 0.9073, 0.5662, 0.2102], ["Dy", 0.3486, 0.6124, 0.6911], ["O", 0.4422, 0.6825, 0.0744], ["O", 0.6381, 0.1801, 0.054], ["Si", 0.6679, 0.7173, 0.2617], ["O", 0.1332, 0.1375, 0.3989], ["O", 0.2887, 0.3064, 0.9104], ["O", 0.6476, 0.3618, 0.8948], ["O", 0.481, 0.4171, 0.0414], ["Dy", 0.9359, 0.8794, 0.391], ["O", 0.8788, 0.2196, 0.6447], ["O", 0.9928, 0.6899, 0.4172], ["O", 0.523, 0.6042, 0.5735], ["O", 0.1385, 0.839, 0.0175], ["Si", 0.1665, 0.0381, 0.5089], ["O", 0.3169, 0.2856, 0.3663], ["O", 0.0318, 0.4109, 0.5925], ["Si", 0.6087, 0.4547, 0.0027], ["O", 0.0964, 0.0908, 0.0337], ["O", 0.637, 0.5785, 0.9379], ["O", 0.4356, 0.9262, 0.7147], ["O", 0.1054, 0.4229, 0.8394], ["O", 0.9225, 0.7899, 0.0886], ["O", 0.7294, 0.3979, 0.6213]]}, "structure_after_r2scan": {"lattice_angstrom": [[11.278, -0.028, -0.11], [-0.028, 11.326, 0.077], [-0.11, 0.077, 11.502]], "sites_fractional": [["O", 0.1934, 0.4738, 0.0468], ["Dy", 0.702, 0.0677, 0.3986], ["O", 0.3002, 0.0852, 0.2373], ["O", 0.9664, 0.9998, 0.8458], ["Dy", 0.5617, 0.7685, 0.9444], ["Dy", 0.2685, 0.99, 0.046], ["O", 0.2501, 0.3245, 0.6508], ["O", 0.6864, 0.7299, 0.1221], ["Dy", 0.8045, 0.2814, 0.0101], ["O", 0.7663, 0.8072, 0.3141], ["O", 0.3405, 0.6338, 0.2733], ["Si", 0.5724, 0.0565, 0.0857], ["Dy", 0.5486, 0.7947, 0.6066], ["O", 0.8951, 0.2956, 0.1838], ["O", 0.9564, 0.2241, 0.8878], ["O", 0.5697, 0.9497, 0.4888], ["Dy", 0.246, 0.6636, 0.0144], ["Dy", 0.4695, 0.2523, 0.9379], ["O", 0.0465, 0.9152, 0.221], ["O", 0.5331, 0.3887, 0.3576], ["O", 0.7113, 0.4422, 0.1027], ["O", 0.2918, 0.5461, 0.8679], ["O", 0.4458, 0.4335, 0.7354], ["O", 0.2259, 0.9796, 0.8397], ["O", 0.7373, 0.6702, 0.6609], ["Dy", 0.0638, 0.2596, 0.7146], ["Si", 0.2333, 0.1895, 0.2985], ["O", 0.5106, 0.1505, 0.3977], ["O", 0.9372, 0.4614, 0.9983], ["O", 0.2468, 0.7733, 0.7502], ["O", 0.4389, 0.0831, 0.0354], ["O", 0.1224, 0.6916, 0.1844], ["O", 0.0525, 0.6443, 0.9032], ["Dy", 0.9956, 0.124, 0.2052], ["Si", 0.9814, 0.0953, 0.9474], ["Si", 0.7612, 0.2649, 0.5783], ["O", 0.9183, 0.8141, 0.7071], ["O", 0.8415, 0.9833, 0.5079], ["O", 0.8848, 0.5205, 0.7909], ["O", 0.1441, 0.2664, 0.2178], ["Si", 0.3899, 0.3157, 0.6805], ["O", 0.4525, 0.2952, 0.5528], ["Dy", 0.0721, 0.8363, 0.826], ["Si", 0.0547, 0.8062, 0.1311], ["O", 0.5037, 0.6932, 0.7747], ["O", 0.3818, 0.7852, 0.4613], ["O", 0.5315, 0.7667, 0.2826], ["O", 0.082, 0.4973, 0.3395], ["Si", 0.958, 0.5728, 0.3448], ["Dy", 0.6226, 0.5224, 0.744], ["O", 0.1054, 0.0939, 0.6146], ["Si", 0.4605, 0.2802, 0.4117], ["Dy", 0.4852, 0.0827, 0.6061], ["Dy", 0.881, 0.5319, 0.6024], ["O", 0.3766, 0.8453, 0.9312], ["O", 0.6294, 0.9475, 0.0132], ["Dy", 0.212, 0.7203, 0.3935], ["Si", 0.4121, 0.7349, 0.2021], ["O", 0.3163, 0.0469, 0.5021], ["Dy", 0.4747, 0.5741, 0.4052], ["O", 0.656, 0.588, 0.3181], ["O", 0.1278, 0.9072, 0.465], ["Si", 0.7848, 0.777, 0.7464], ["Si", 0.3265, 0.8863, 0.8015], ["O", 0.6761, 0.1507, 0.6143], ["O", 0.875, 0.082, 0.0442], ["O", 0.6984, 0.8898, 0.7137], ["Si", 0.9962, 0.5141, 0.8783], ["Dy", 0.7396, 0.4074, 0.2966], ["O", 0.5924, 0.0138, 0.2217], ["O", 0.2734, 0.5642, 0.5073], ["Dy", 0.8201, 0.6234, 0.0301], ["O", 0.7579, 0.2599, 0.4347], ["O", 0.3369, 0.8562, 0.1974], ["O", 0.8485, 0.0288, 0.2796], ["Dy", 0.1771, 0.4045, 0.4829], ["Dy", 0.8417, 0.0263, 0.6809], ["Si", 0.229, 0.4267, 0.9186], ["Dy", 0.4249, 0.9586, 0.3522], ["Dy", 0.0484, 0.4277, 0.1613], ["Dy", 0.7852, 0.9181, 0.1323], ["O", 0.4378, 0.201, 0.752], ["O", 0.8626, 0.4951, 0.4176], ["O", 0.7698, 0.7504, 0.8835], ["O", 0.901, 0.5659, 0.2142], ["Dy", 0.3468, 0.6075, 0.6935], ["O", 0.4388, 0.6834, 0.0773], ["O", 0.6397, 0.1804, 0.0555], ["Si", 0.6689, 0.7179, 0.2617], ["O", 0.1335, 0.1337, 0.3907], ["O", 0.2837, 0.2996, 0.9092], ["O", 0.6466, 0.363, 0.8976], ["O", 0.4772, 0.4126, 0.0404], ["Dy", 0.9392, 0.8819, 0.3931], ["O", 0.8843, 0.2202, 0.6416], ["O", 0.993, 0.6899, 0.4181], ["O", 0.5194, 0.5995, 0.579], ["O", 0.1373, 0.8375, 0.0168], ["Si", 0.1715, 0.0395, 0.5048], ["O", 0.3175, 0.2871, 0.3696], ["O", 0.0338, 0.416, 0.5975], ["Si", 0.6052, 0.4534, 0.0041], ["O", 0.0975, 0.0911, 0.0331], ["O", 0.6316, 0.5792, 0.9407], ["O", 0.4308, 0.925, 0.7122], ["O", 0.1004, 0.4219, 0.8407], ["O", 0.9204, 0.7874, 0.0806], ["O", 0.732, 0.3997, 0.6204]]}, "run_times": ["r²SCAN and HSE06 on the channel's crystal in our DFT code (8 atoms): 227 s on 16 vCPUs (AMD EPYC).", "melt, quench and vibrations of the glass with PET-MAD, 6 runs (108 atoms): 1,056 to 2,107 s each on 4 vCPUs (AMD EPYC, Intel Xeon).", "r²SCAN relaxation of the glass in our DFT code, 6 runs (108 atoms): 201 to 553 s each on 16 vCPUs (AMD EPYC, Intel Xeon).", "levels of the glass in our DFT code, once with HSE06 and twice with dielectric-dependent PBE0, 6 runs (108 atoms): 202 to 467 s each on 16 vCPUs (AMD EPYC, Intel Xeon).", "melt and quench of the insulator on the channel with PET-MAD, 10 runs (231 atoms): 1,111 to 1,419 s each on 16 vCPUs (AMD EPYC, Intel Xeon).", "r²SCAN relaxation of the stack in our DFT code, 10 runs (231 atoms): 155 to 488 s each on 16 vCPUs (AMD EPYC, Intel Xeon)."]}